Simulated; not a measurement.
{"formula": "SrTiO3", "space_group": "R-3c", "property": "point defect", "of": {"defect": "Sr on Ti's site"}, "method": {"name": "r²SCAN supercell at one k-point, searched from several starting structures in PBEsol, corrected for its size, and set against HSE06's band edges", "program": "VASP 6.6.1, with our DFT code for the band edges and the permittivity, and pydefect 0.10.1 for the correction", "known_error": "This sort of defect wasn't checked systematically, but donors' levels deeper than 0.1 eV were 0.4 eV from measured ones on average, and anion vacancies' 0.6 eV; formation energies were 0.5 eV off for Schottky and Frenkel pairs, nearly all in halides, and a like calculation of neutral oxygen vacancies was 0.8 eV off."}, "notes": ["Charges from +4 to −2 were calculated, in a supercell of 60 atoms whose images lie 9.6 Å apart. There, at one mean-value k-point, away from Γ, VASP relaxed 20 defect structures with PBEsol, and then, with r²SCAN, the best at each charge that the defect held. A relaxation stops, often at its first step in the second functional, once it is predicted to gain under 4 meV more in the first or 8 meV in the second, and that gain is counted. One that runs out of steps may have up to 50 meV left. The size correction (after Kumagai and Oba) uses a static permittivity taken as over 200. In our DFT code's perturbation theory with r²SCAN a polar vibration is imaginary, at 92i cm⁻¹, so the crystal has no static permittivity of its own, and that vibration is taken as real and very soft.", "This Sr has no valence electron left to give once the defect's charge is −2, so at +2 the further holes are on the host's atoms. Only the nearest neighbours are listed, so longer bonds may be left out.", "The remaining notes are on the crystal's structure and ground state.", "The gap in r²SCAN is typically 20 to 30% too narrow, by our tests."], "caution": "Some of these results are doubtful; see the notes after them.", "values": {"stable_charges": null, "transition_levels": null, "formation_energy_with_fermi_level_at_valence_band_top_eV": null, "formation_energy_with_fermi_level_in_mid_gap_eV": null}, "structure": {"cell": {"a": 5.526, "c": 13.518}, "sites": [["Sr", "6a", 0, 0, 0.25], ["Ti", "6b", 0, 0, 0], ["O", "18e", 0.4815, 0, 0.25]], "relaxed_in": "r²SCAN", "starting_structure": "a calculated one from the Open Quantum Materials Database"}, "ground_state": {"method": "r²SCAN", "program": "our DFT code", "energy_above_hull_meV_per_atom": 0, "magnetic_order": "none"}, "notes_on_the_results": {"notes": ["By its imaginary polar vibration the perfect crystal would distort at 0 K, and these numbers are for the undistorted form.", "The band edges are HSE06's, by our DFT code, 3.4 eV apart. Aligned by the mean electrostatic potential, HSE06's valence-band top lies 0.70 eV below r²SCAN's, and its conduction-band bottom 0.40 eV above r²SCAN's, whose gap is 2.31 eV with the supercell's settings. Unless it is said below, a deep level stays put while those edges move, so its depth changes by that edge's shift.", "The defect's levels aren't settled, since at a charge of +4 a run didn't finish or didn't settle.", "The study goes on without counting those runs of the defect, so none of the numbers below is settled. That leaves no calculated state at a charge of +4, though one there may be stable. It may lie far lower, so any formation energy below may be far too high, and any charge beyond those that were calculated is a guess. As the Fermi level rises through the gap, the defect's charge goes from +3 to +2, then −2. (+3/+2) lies 0.69 eV above the valence-band top and 2.71 eV below the conduction-band bottom. (+2/−2) isn't settled: at a charge of 0, a further hole may well be held like the one before it, but this method can't show by how much. The charge of +2 may not be stable at all, since the state at a charge of 0 may lie lower.", "At a charge of −2, it has 6 O at 2.24 Å, where Ti had 6 O at 1.96 Å. At a charge of +2, it has 6 O at 2.25 to 2.48 Å, where Ti had 6 O at 1.96 Å, and lies 0.6 Å off the site, and 2 O atoms have moved 1.2 to 1.3 Å off their sites, and two O have formed a bond of 1.47 Å. At a charge of +3, with one unpaired electron and 75% of the atoms' spin on two O, it has 6 O at 2.25 to 2.54 Å, where Ti had 6 O at 1.96 Å, and lies 0.7 Å off the site, and 2 O atoms have moved 1.4 Å off their sites, and two O have formed a bond of 1.35 Å.", "Formation energy, not settled: 3.65 eV with the Fermi level in mid-gap (3.19 eV at the valence-band top and 0.25 eV at the conduction-band bottom), under the conditions of growth that favour the defect most, with chemical potentials, counted from the elements at 0 K, of −5.11 eV for Sr and −8.86 eV for Ti, in equilibrium with O₂ gas at 1000 K and 1 bar and solid Sr₄Ti₃O₁₀ from the Materials Project. Under the conditions that favour it least, it costs 5.17 eV more.", "At a charge of −1 the defect can capture an electron from the conduction-band bottom, which frees 2.65 eV. Its luminescence isn't settled, since its levels aren't, so these numbers are only for information. The atoms then move, by 4.0 amu^½ Å in mass-weighted distance, and give 1.44 eV to phonons, so the emission peaks at 1.21 eV. Of that relaxation, 0.30 eV is the correction for the cell's size, mostly for the ions' polarisation beyond it. The motion and its forces are only those within the cell. By the forces that set off that motion, the phonons' mean energy is 63 meV, and so the Huang–Rhys factor is 23. That makes the band 0.71 eV wide at half its height in the cold, and 0.77 eV at 300 K. The two states' parabolas cross 0.26 eV up, which is the classical barrier to capture without light. Any error in HSE06's gap passes into these energies. This capture is at the level (−1/−2), 0.76 eV above the valence-band top and 2.65 eV below the conduction-band bottom. That isn't among the levels above, since the state at a charge of −1 misses being stable by 0.04 eV where it comes nearest. In that state, with one unpaired electron and 82% of the atoms' spin on two O, it has 6 O at 2.23 to 2.32 Å, where Ti had 6 O at 1.96 Å, and one O atom has moved 0.8 Å away from the defect's site.", "At a charge of +4 at least one starting structure didn't settle, or rearranged the whole cell, and is left out.", "These further numbers aren't settled. By r²SCAN's own states, at +3, +2, +1, 0, −1 and −2, (0/−1) lies 0.27 eV inside the valence band, and (+2/−2) lies 0.79 eV above the valence-band top."]}, "run_times": {"this_property": ["Our DFT code, r²SCAN single point, 2 runs (10 atoms): 6 s (4×4×4 k-mesh) and 6 s (7×7×7 k-mesh) on 4 vCPUs (AMD EPYC).", "Our DFT code, HSE06 single point (10 atoms, 4×4×4 k-mesh): 10 s on 16 vCPUs (AMD EPYC).", "Our DFT code, r²SCAN single point with band energies (10 atoms, 243 k-points, bands at 4 k-points): 7 s on 4 vCPUs (AMD EPYC).", "Our DFT code, r²SCAN DFPT Γ-point phonons, permittivity and Born charges with their ground state (10 atoms, 5×5×5 k-mesh, further k-points of its own for the field's response): 19 s on 16 vCPUs (AMD EPYC).", "pydefect, finite-size charge corrections, 27 runs: 2 to 3 s each on 4 vCPUs, summing to 70 s.", "Its runs, timed or not, include those on the perfect crystal, and any on an element, but not those behind its hull of competing phases."]}}